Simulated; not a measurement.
{"formula": "La2RhPt4Ga3", "space_group": "P-4m2", "property": "relaxed structure and formation energy", "method": {"name": "r²SCAN", "program": "our DFT code", "known_error": "On alloys and other crystals with few anions or none in our tests, it missed measured formation enthalpies by 0.05 eV per atom and volumes by 1.5% on average. Its competing phases and elements may have used any of our builds. Put on one zero, their energies agreed within 0.13 meV per atom in nine of ten, but about one magnetic run in fifty ended in another state."}, "notes": ["A learned potential took the relaxation's first steps, and DFT finished it. No distortion of lower symmetry was looked for, except any that an order of spins or orbitals brings, so the crystal may be unstable against one.", "The values with spin–orbit coupling rest on a further run, with no atom moved. All the others leave it out. In our tests on six compounds, our DFT code and VASP differed by 0.01 eV per atom on average in the coupling's effect on the formation energy.", "The hull is built from a list of measured and predicted phases of these elements, in the same method. Most of those were relaxed by a learned potential and then loosely by DFT, which in a few left the potential's cell as it was.", "In our tests the cohesive energies of 22 transition metals missed by 0.4 eV per atom on average, and a compound carries its elements' errors in proportion.", "The states at the Fermi level are averaged over about 0.1 eV.", "A label such as Pt1 counts that element's sites, in the structure's order.", "The formation energy is relative to double hcp La, fcc Rh, fcc Pt and α-Ga.", "Our list of phases has no other structure of this formula, so none was compared."], "structure": {"cell": {"a": 4.133, "c": 11.251}, "sites": [["La", "2g", 0, 0.5, 0.2422], ["Rh", "1a", 0, 0, 0], ["Pt", "1c", 0.5, 0.5, 0.5], ["Pt", "1d", 0, 0, 0.5], ["Pt", "2g", 0, 0.5, 0.85], ["Ga", "1b", 0.5, 0.5, 0], ["Ga", "2g", 0, 0.5, 0.6288]], "relaxed_in": "r²SCAN", "before_relaxation": {"source": "a calculated one from the Alexandria database", "space_group": "P-4m2", "cell": {"a": 4.142, "c": 11.424}, "sites": [["La", "2g", 0, 0.5, 0.2405], ["Rh", "1a", 0, 0, 0], ["Pt", "1c", 0.5, 0.5, 0.5], ["Pt", "1d", 0, 0, 0.5], ["Pt", "2g", 0, 0.5, 0.848], ["Ga", "1b", 0.5, 0.5, 0], ["Ga", "2g", 0, 0.5, 0.6292]]}}, "values": {"formation_energy_eV_per_atom": -0.961, "energy_above_hull_meV_per_atom": 81, "cohesive_energy_eV_per_atom": 5.42, "band_gap_eV": 0.0, "states_at_fermi_level_per_eV_per_atom": 0.68, "unenhanced_sommerfeld_coefficient_mJ_per_K2_per_mol_of_atoms": 1.59, "density_g_per_cm3": 11.84, "volume_Å3_per_atom": 19.22, "magnetic_order": "none", "formation_energy_with_spin_orbit_eV_per_atom": -0.945, "band_gap_with_spin_orbit_eV": 0.0, "states_at_fermi_level_with_spin_orbit_per_eV_per_atom": 0.65, "dimensions_of_bonding": 3, "is_polar": false, "nearest_neighbours_Å": {"Pt–Ga": 2.49, "Rh–Pt": 2.67, "La–Pt": 3.1}, "neighbours": {"La": "8 Pt (4 at 3.10 and 4 at 3.56 Å), 6 Ga (4 at 3.26 and 2 at 3.42 Å) and 2 Rh at 3.42 Å", "Rh": "4 Pt at 2.67 Å, 4 Ga at 2.92 Å and 4 La at 3.42 Å [distorted cuboctahedron]", "Pt1 and Pt2": "4 Ga at 2.52 Å, 4 Pt at 2.92 Å and 4 La at 3.56 Å [distorted cuboctahedron]", "Pt3": "3 Ga (1 at 2.49 and 2 at 2.67 Å), 2 Rh at 2.67 Å and 4 La at 3.10 Å", "Ga1": "4 Pt at 2.67 Å, 4 Rh at 2.92 Å and 4 La at 3.42 Å [distorted cuboctahedron]", "Ga2": "5 Pt (1 at 2.49 and 4 at 2.52 Å) and 4 La at 3.26 Å"}, "lowest_mixture_of_other_formulas": [{"formula": "LaPt2Ga", "space_group": "Pnma", "share_of_atoms": 0.8, "formation_energy_eV_per_atom": -1.121, "structure_is_from": "Alexandria"}, {"formula": "RhGa", "space_group": "Pm-3m", "share_of_atoms": 0.2, "formation_energy_eV_per_atom": -0.727, "structure_is_from": "the Materials Project"}], "energy_above_that_mixture_meV_per_atom": 81}, "notes_on_the_results": {"notes": ["No lower state came from starting with parallel or opposed spins."]}, "run_times": {"relaxation_and_ground_state": ["The learned potential PET-MAD, first guess at the structure, which DFT may not use (10 atoms): 12 s on 4 vCPUs (Intel Xeon).", "Our DFT code, r²SCAN single point, 8 runs (10 atoms): from 10 s (200 k-points, light settings) to 67 s (432 k-points) on 4 vCPUs, summing to 3.8 min.", "Our DFT code, r²SCAN single point, 3 runs (20 atoms, spin-polarised, light settings): from 18 s (100 k-points) to 28 s (128 k-points) on 16 vCPUs (AMD EPYC), summing to 66 s.", "Our DFT code, r²SCAN relaxation (10 atoms, 196 k-points, 4 steps): 25 s on 4 vCPUs (AMD EPYC).", "Our DFT code, r²SCAN single point with band energies (10 atoms, 256 k-points, bands at 115 k-points): 14 s on 16 vCPUs (Intel Xeon).", "Our DFT code, r²SCAN single point with density of states (10 atoms, 147 k-points, 1,176-point k-mesh for the density of states): 20 s on 16 vCPUs (Intel Xeon).", "Our DFT code, r²SCAN+SOC single point with density of states (10 atoms, 147 k-points, 1,176-point k-mesh for the density of states): 51 s on 16 vCPUs (Intel Xeon).", "Together these used 58 vCPU-minutes."]}}